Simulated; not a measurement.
{"formula": "Ca2Co2B2P4O16(OH)2·4H2O", "space_group": "P-1", "property": "electronic permittivity and Born charges", "method": {"name": "HSE06 perturbation theory, with the ions held, on the structure from r²SCAN+U (U = 2.3 eV on Co), in its magnetic order", "program": "dft", "known_error": "In our tests of HSE06 on 15 magnetic insulators, beside four in which it gave no value or didn't finish, the electronic permittivity was typically 6% from the measured one, and no crystal's mean error was much over 10%, except in two compounds of Eu, whose values were 20 and 51% too high, but no tested crystal was molecular or hydrogen-bonded."}, "notes": ["The indices and the reflectance, at normal incidence, hold well below the gap and above the vibrations, and the polarisability is by Clausius and Mossotti's relation. A single permittivity is a mean over directions, and the single index and the reflectance follow from the mean electronic permittivity. The principal indices are listed lowest first, and the birefringence is their spread.", "Tensors have x along a and y in the plane of a and b, and a Born tensor is that of the atom at its site's listed position, with a row for each direction of the field. An element's sites are numbered in the structure's order.", "The structure's stability wasn't tested in HSE06.", "The remaining notes are on the crystal's structure and ground state.", "In our tests on oxides, the gap in r²SCAN with a U missed measured ones by 0.5 eV on average, and was about as often too wide as too narrow.", "r²SCAN+U can choose the wrong magnetic order, or give one to a crystal that really has none."], "caution": "The crystal's structure or ground state is in some doubt; see the notes after the results.", "values": {"electronic_permittivity": 2.55, "refractive_index": 1.6, "principal_refractive_indices": [1.586, 1.592, 1.615], "birefringence": 0.029, "reflectance_below_the_gap": 0.053, "electronic_polarisability_Å3_per_formula_unit": 33.4, "electronic_permittivity_tensor": [[2.61, 0.01, 0], [0.01, 2.52, 0.01], [0, 0.01, 2.53]], "born_charges_e": [{"site": "Ca", "mean": 2.48, "tensor": [[2.47, -0.07, 0.03], [-0.05, 2.35, 0.17], [0.02, 0.03, 2.62]]}, {"site": "Co", "mean": 2.22, "tensor": [[2.34, 0.02, -0.19], [0.05, 2.08, -0.12], [-0.1, -0.07, 2.23]]}, {"site": "H1", "mean": 0.62, "tensor": [[1.23, 0.1, -0.01], [0.15, 0.28, -0.02], [0.04, -0.01, 0.36]]}, {"site": "H2", "mean": 0.55, "tensor": [[0.73, -0.15, 0.2], [-0.16, 0.4, -0.04], [0.23, -0.05, 0.52]]}, {"site": "H3", "mean": 0.55, "tensor": [[0.88, -0.02, -0.02], [0.04, 0.36, 0.02], [0.03, 0.04, 0.4]]}, {"site": "H4", "mean": 0.63, "tensor": [[0.36, -0.13, -0.02], [-0.15, 1.03, 0.29], [-0.04, 0.34, 0.51]]}, {"site": "H5", "mean": 0.63, "tensor": [[0.5, 0.34, 0.08], [0.41, 0.95, 0.1], [0.13, 0.15, 0.43]]}, {"site": "B", "mean": 2.48, "tensor": [[2.25, 0.16, 0.28], [-0.14, 2.42, -0.17], [-0.06, -0.27, 2.79]]}, {"site": "P1", "mean": 3.52, "tensor": [[3.83, -0.1, 0.13], [0.03, 3.33, 0.1], [0.09, -0.21, 3.42]]}, {"site": "P2", "mean": 3.54, "tensor": [[3.45, -0.18, -0.22], [-0.21, 3.5, -0.2], [-0.17, 0.09, 3.69]]}, {"site": "O1", "mean": -1.72, "tensor": [[-2.31, 0.48, 0.43], [0.38, -1.38, -0.37], [0.27, -0.29, -1.46]]}, {"site": "O2", "mean": -1.05, "tensor": [[-1.24, 0.1, -0.07], [0.07, -0.88, 0.07], [-0.14, 0.11, -1.04]]}, {"site": "O3", "mean": -1.73, "tensor": [[-1.53, -0.12, -0.34], [-0.11, -1.61, -0.36], [-0.25, -0.31, -2.05]]}, {"site": "O4", "mean": -1.67, "tensor": [[-1.82, 0.58, 0.05], [0.67, -1.87, -0.31], [0.09, -0.29, -1.33]]}, {"site": "O5", "mean": -1.12, "tensor": [[-1.26, -0.14, 0.08], [-0.28, -1.1, -0.2], [-0.04, -0.23, -1.01]]}, {"site": "O6", "mean": -1.4, "tensor": [[-1.57, 0.06, 0.17], [0.2, -1.38, 0.05], [0.27, 0.06, -1.26]]}, {"site": "O7", "mean": -1.77, "tensor": [[-1.54, 0.09, -0.71], [0.12, -1.86, 0.46], [-0.65, 0.42, -1.92]]}, {"site": "O8", "mean": -1.73, "tensor": [[-2.29, -0.56, -0.03], [-0.58, -1.69, 0.33], [0.01, 0.41, -1.19]]}, {"site": "O9", "mean": -1.62, "tensor": [[-1.2, -0.33, -0.18], [-0.22, -2.22, -0.55], [-0.14, -0.62, -1.45]]}, {"site": "O10", "mean": -1.66, "tensor": [[-1.95, -0.16, 0.58], [-0.23, -1.14, -0.04], [0.61, -0.11, -1.89]]}, {"site": "O11", "mean": -1.74, "tensor": [[-1.31, 0.04, -0.25], [0.03, -1.56, 0.79], [-0.19, 0.8, -2.35]]}]}, "structure": {"cell": {"a": 6.571, "b": 7.849, "c": 8.831, "alpha": 69.39, "beta": 83.89, "gamma": 74.23}, "sites": [["Ca", "2i", 0.0821, 0.0514, 0.1582], ["Co", "2i", 0.3244, 0.1759, 0.4036], ["H", "2i", 0.0781, 0.2752, 0.62], ["H", "2i", 0.0881, 0.5707, 0.1196], ["H", "2i", 0.161, 0.3647, 0.8876], ["H", "2i", 0.2677, 0.5541, 0.3207], ["H", "2i", 0.2744, 0.36, 0.6187], ["B", "2i", 0.461, 0.5184, 0.7909], ["P", "2i", 0.2055, 0.7638, 0.5484], ["P", "2i", 0.4388, 0.7885, 0.9349], ["O", "2i", 0.0026, 0.1852, 0.3626], ["O", "2i", 0.032, 0.3272, 0.9299], ["O", "2i", 0.1665, 0.76, 0.382], ["O", "2i", 0.2415, 0.9329, 0.9533], ["O", "2i", 0.2297, 0.2624, 0.5965], ["O", "2i", 0.327, 0.463, 0.2646], ["O", "2i", 0.327, 0.5564, 0.6517], ["O", "2i", 0.3517, 0.8908, 0.5383], ["O", "2i", 0.3635, 0.6496, 0.877], ["O", "2i", 0.3928, 0.1336, 0.1795], ["O", "2i", 0.4573, 0.3259, 0.895]], "relaxed_in": "r²SCAN+U (U = 2.3 eV on Co)", "starting_structure": "a calculated one from the Materials Project"}, "ground_state": {"method": "r²SCAN+U", "program": "dft", "energy_above_hull_meV_per_atom": 0, "magnetic_order": "ferromagnetic", "kind_of_order_is_decided_in_this_method": false}, "notes_on_the_results": {"notes": ["The remaining notes are on the crystal's structure and ground state.", "The magnetic order is undecided, since the lowest states are too close to rank with confidence."]}, "run_times": {"this_property": ["HSE06 single point (42 atoms, 8 k-points, spin-polarised): 7.8 min on 16 vCPUs (AMD EPYC).", "HSE06 DFPT permittivity and Born charges with their ground state (42 atoms, 8 k-points, further k-points of its own for the field's response, spin-polarised): 7.3 min on 32 vCPUs (AMD EPYC).", "Together these used 6.0 vCPU-hours."]}}